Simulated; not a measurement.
{"formula": "Th2O(PO4)2", "space_group": "Cmce", "property": "relaxed structure and formation energy", "method": {"name": "r²SCAN", "program": "our DFT code", "known_error": "On oxides and halides in our tests, it missed measured formation enthalpies by 0.07 eV per atom and volumes by 1% on average. Its competing phases and elements may have used any of our builds. Put on one zero, their energies agreed within 0.13 meV per atom in nine of ten, but about one magnetic run in fifty ended in another state."}, "notes": ["A learned potential took the relaxation's first steps, and DFT finished it. No distortion of lower symmetry was looked for, except any that an order of spins or orbitals brings, so the crystal may be unstable against one.", "The values with spin–orbit coupling rest on a further run, with no atom moved. All the others leave it out. In our tests on ThN and ThTe, the coupling raised the formation energy by 0.01 eV per atom in our DFT code, but by 0.06 and 0.03 in VASP.", "The hull is built from a list of measured and predicted phases of these elements, in the same method. Most of those were relaxed by a learned potential and then loosely by DFT, which in a few left the potential's cell as it was.", "In our tests the cohesive energies of Th to Cm missed by up to 1 eV per atom.", "A label such as O1 counts that element's sites, in the structure's order.", "The formation energy is relative to fcc Th, black P (measured enthalpies usually start from red P or else from white P, which lies higher) and O₂ molecules.", "Our list of phases has no other structure of this formula, so none was compared.", "Thorium has no stable isotope, so this crystal is radioactive.", "The gap in r²SCAN is typically 20 to 30% too narrow, by our tests."], "values": {"formation_energy_eV_per_atom": -3.285, "energy_above_hull_meV_per_atom": 9, "cohesive_energy_eV_per_atom": 6.69, "band_gap_eV": 5.76, "gap_is_direct": true, "least_direct_gap_eV": 5.76, "density_g_per_cm3": 5.15, "volume_Å3_per_atom": 16.61, "magnetic_order": "none", "formation_energy_with_spin_orbit_eV_per_atom": -3.285, "band_gap_with_spin_orbit_eV": 5.66, "least_direct_gap_with_spin_orbit_eV": 5.66, "dimensions_of_bonding": 3, "is_polar": false, "nearest_neighbours_Å": {"P–O": 1.52, "Th–O": 2.14}, "neighbours": {"Th": "7 O at 2.14 to 2.57 Å [distorted ThO₇ pentagonal bipyramid]", "P": "4 O (2 at 1.52 and 2 at 1.56 Å)", "O1": "2 Th at 2.14 Å (180° apart)", "O2": "1 P at 1.52 Å and 1 Th at 2.33 Å", "O3": "1 P at 1.52 Å and 1 Th at 2.30 Å", "O4": "1 P at 1.56 Å and 2 Th at 2.42 and 2.57 Å"}, "lowest_mixture_of_other_formulas": [{"formula": "Th4(PO4)4(P2O7)", "space_group": "Pmc2_1", "share_of_atoms": 0.846, "formation_energy_eV_per_atom": -3.131, "structure_is_from": "the Materials Project"}, {"formula": "ThO2", "space_group": "Fm-3m", "share_of_atoms": 0.154, "formation_energy_eV_per_atom": -4.194, "structure_is_from": "the Materials Project"}], "energy_above_that_mixture_meV_per_atom": 9}, "structure": {"cell": {"a": 7.219, "b": 9.266, "c": 12.915}, "sites": [["Th", "8f", 0, 0.2072, 0.0725], ["P", "8f", 0, 0.1104, 0.3595], ["O", "4a", 0, 0, 0], ["O", "8f", 0, 0.0519, 0.6236], ["O", "8f", 0, 0.1462, 0.2448], ["O", "16g", 0.167, 0.1822, 0.416]], "relaxed_in": "r²SCAN", "before_relaxation": {"source": "a calculated one from the Materials Project", "space_group": "Cmce", "cell": {"a": 7.206, "b": 9.249, "c": 12.911}, "sites": [["Th", "8f", 0, 0.2076, 0.0727], ["P", "8f", 0, 0.1109, 0.3594], ["O", "4a", 0, 0, 0], ["O", "8f", 0, 0.0512, 0.6233], ["O", "8f", 0, 0.1463, 0.2449], ["O", "16g", 0.1671, 0.1828, 0.4156]]}}, "notes_on_the_results": {"notes": ["Through its 7 O, Th shares edges with 2 Th and 1 P, and corners with 1 Th and 4 P. Through its 4 O, P shares an edge with 1 Th, and corners with 4 Th.", "The relaxed crystal is itself among the listed phases, one from the Materials Project, and the Materials Project or the COD lists a sample in its space group.", "No moments survive from a start with parallel spins.", "The band gap is direct, at Γ."]}, "run_times": {"relaxation_and_ground_state": ["The learned potential PET-MAD, first guess at the structure, which DFT may not use (26 atoms): 13 s on 4 vCPUs (AMD EPYC).", "Our DFT code, r²SCAN single point, 2 runs (26 atoms): 15 s (16 k-points) and 24 s (24 k-points, spin-polarised) on 4 vCPUs (AMD EPYC).", "Our DFT code, r²SCAN single point (26 atoms, 100 k-points): 12 s on 16 vCPUs (AMD EPYC).", "Our DFT code, r²SCAN relaxation (26 atoms, 24 k-points, 7 steps): 11 s on 16 vCPUs (AMD EPYC).", "Our DFT code, r²SCAN single point with band energies (26 atoms, 24 k-points, bands at 54 k-points): 13 s on 16 vCPUs (AMD EPYC).", "Our DFT code, r²SCAN single point with band energies (26 atoms, 24 k-points, bands at 4 k-points): 18 s on 4 vCPUs (AMD EPYC).", "Our DFT code, r²SCAN+SOC single point with band energies (26 atoms, 16 k-points, bands at 11 k-points): 18 s on 16 vCPUs (AMD EPYC).", "Together these used 19 vCPU-minutes."]}}